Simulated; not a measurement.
{"formula": "Ta6Nb5", "space_group": "C2/m", "property": "orbital make-up of the electronic states", "method": {"name": "r²SCAN, with Löwdin's projections of the states", "program": "our DFT code", "known_error": "In our tests on 61 crystals, our DFT code and VASP agreed within 0.05 eV on a centre and 1 point on a share nine times in ten, but another choice of orbitals often changes a share by 10 to 60% of itself, and typically moves a centre by 0.1 eV, or by 0.3 for an early metal's d and 0.7 for a metal's p."}, "notes": ["Our DFT code projects the states on free atoms' orbitals, made orthogonal by Löwdin's method, and our own script averages over energy, so counts and shares are approximate.", "A shell's centre is the mean energy of the middle 80% of its filled states, over all its element's atoms, and its marks are the means around their 10% and 90% points. Its count includes its share of the bonds, so a formally empty shell has one too.", "Energies are from the Fermi level, and states are counted down to −17 eV. A shell may have gaps between its marks, so its centre is a mean and needn't be a level. Weight in a distant band can pull a mark far out, and the centre too.", "Densities of states are of both spins, and are converged to about 5%, except beside narrow peaks and in dips. Those at the Fermi level are averaged over about 0.1 eV, so beside a steep edge they take in its tail.", "The rest of the states lies in shells that aren't named, such as most elements' outer s, or in no orbital, as between the atoms. Most metals' empty p shells aren't projected on, so their neighbours' counts and shares take in part of that weight.", "These states are calculated without spin–orbit coupling, which would split Ta 5d."], "values": {"filled_shells": {"Ta 5d": {"electrons_per_atom": 4.0, "centre_eV": -1.71, "lower_mark_eV": -3.6, "upper_mark_eV": -0.3}, "Nb 4d": {"electrons_per_atom": 4.3, "centre_eV": -1.65, "lower_mark_eV": -3.5, "upper_mark_eV": -0.3}}, "states_at_the_fermi_level_per_eV_per_atom": 1.27, "mean_states_per_eV_per_atom_in_ranges_from_the_fermi_level": {"−1.5 to 0 eV": 1.53, "−0.3 to 0 eV": 1.57, "0 to 0.3 eV": 1.1, "0 to 1.5 eV": 0.62}, "shares_at_the_fermi_level_percent": {"Ta 5d": 47, "Nb 4d": 38, "the rest": 15}, "states_at_the_fermi_level_per_eV_per_atom_of_its_element": {"Ta 5d": 1.1, "Nb 4d": 1.06}}, "structure": {"cell": {"a": 13.646, "b": 4.688, "c": 7.176, "beta": 120.15}, "sites": [["Ta", "4i", 0.0883, 0, 0.4513], ["Ta", "4i", 0.1824, 0, 0.911], ["Ta", "4i", 0.4516, 0, 0.2696], ["Nb", "2a", 0, 0, 0], ["Nb", "4i", 0.2745, 0, 0.3664], ["Nb", "4i", 0.362, 0, 0.8132]], "relaxed_in": "r²SCAN", "starting_structure": "a calculated one from the Alexandria database"}, "ground_state": {"method": "r²SCAN", "program": "our DFT code", "energy_above_hull_meV_per_atom": 5, "magnetic_order": "none"}, "notes_on_the_results": {"notes": ["Within 1.5 eV of the Fermi level the density of states, per eV and atom and averaged over about 0.1 eV, is highest (2.16) at −1.45 eV. It stays above half of that from −1.68 to +0.18 eV, which reaches beyond those 1.5 eV. Within 1.5 eV of the Fermi level it is lowest (0.34) at +1.05 eV."]}, "run_times": {"this_property": ["Our DFT code, r²SCAN single point with density of states (11 atoms, 384 k-points, 2,475-point k-mesh for the density of states): 62 s on 16 vCPUs (AMD EPYC)."]}}